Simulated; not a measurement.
{"formula": "Bi2Cu2O2TeS", "space_group": "P4mm", "property": "band gap", "method": {"name": "HSE06, without phonons or spin–orbit coupling, but for the values that name the coupling", "program": "dft", "known_error": "In our tests on 56 compounds of Tl, Pb or Bi, HSE06 without spin–orbit coupling missed the measured gap by 0.5 eV on average, and was usually too wide."}, "notes": ["The change that spin–orbit coupling makes to the gap is from HSE06 made self-consistent with it.", "The gap with the coupling is the one to compare with measurement.", "In our tests on 16 gaps under 4 eV, HSE06 with the coupling was 0.2 eV narrower than measured on average, and it can be 1 eV narrower in an ionic crystal.", "The remaining notes are on the crystal's structure and ground state.", "r²SCAN binds monovalent Cu in oxides too weakly against divalent Cu and the metal, by about 0.1 eV for each Cu atom in our test against measurement. So it makes Cu₂O unstable against CuO and Cu, though the real one is stable.", "The ground state's two gaps alone don't show whether spin–orbit coupling has inverted the bands."], "caution": "Some of these results are doubtful; see the notes after them.", "values": {"band_gap_eV": 0.55, "gap_type": "indirect", "valence_top_at": "X", "conduction_bottom_at": "Z", "least_direct_gap_eV": 0.9, "least_direct_gap_at": "Z", "band_gap_with_spin_orbit_eV": 0.28, "least_direct_gap_with_spin_orbit_eV": 0.41}, "structure": {"cell": {"a": 3.95, "c": 9.153}, "sites": [["Bi", "1a", 0, 0, 0], ["Bi", "1b", 0.5, 0.5, 0.2714], ["Cu", "2c", 0.5, 0, 0.6741], ["O", "2c", 0.5, 0, 0.1291], ["Te", "1a", 0, 0, 0.4708], ["S", "1b", 0.5, 0.5, 0.8112]], "relaxed_in": "r²SCAN", "starting_structure": "a calculated one from the Open Quantum Materials Database"}, "ground_state": {"method": "r²SCAN", "program": "dft", "energy_above_hull_meV_per_atom": 20, "band_gap_eV": 0.28, "band_gap_with_spin_orbit_eV": 0.05, "magnetic_order": "none"}, "notes_on_the_results": {"notes": ["In so narrow a gap the coupling may have inverted the bands, which this calculation doesn't check."]}, "run_times": {"this_property": ["HSE06 single point with band energies, 2 runs (8 atoms, 147 k-points, bands at 5 k-points): 29 to 43 s each on 16 vCPUs (AMD EPYC).", "HSE06 single point (8 atoms, 147 k-points): 44 s on 16 vCPUs (AMD EPYC).", "HSE06+SOC single point with band energies, 2 runs (8 atoms, 147 k-points): 4.3 min (bands at 2 k-points) and 6.2 min (bands at 5 k-points) on 16 vCPUs (AMD EPYC).", "Together these used 3.3 vCPU-hours."]}}